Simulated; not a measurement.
{"formula": "K6CoSe4", "space_group": "P6_3mc", "property": "lattice thermal conductivity", "of": {"temperature_K": 300}, "method": {"name": "the phonons' Boltzmann equation with three-phonon, four-phonon and isotope scattering but none by spins, and wave-like tunnelling between branches, on forces from r²SCAN+rVV10", "program": "The DFT code, phono3py 4.13 and FourPhonon 1.3, with our own scripts for the force constants", "known_error": "In our test of r²SCAN near 300 K on 44 crystals that are bonded in three dimensions, it lay typically 13% above single crystals' measured values and 50% above polycrystals', and one in ten was off by a factor of 2. None of those was a metal or a magnet, or held hydrogen."}, "notes": ["The crystal is taken as perfectly ordered, and any mixing of its elements on one kind of site, as in a solid solution, would usually lower the conductivity, and greatly if their masses differ widely.", "The conductivity is a mean over directions, for the perfect lattice as it is at 0 K, whether or not that survives to this temperature.", "The force constants were fitted to the forces in 64 randomly displaced supercells, with Born charges found by perturbation theory with PBEsol+U, on the crystal as relaxed in that, with a U of 3.32 eV on Co.", "The forces are those of the antiferromagnetic state that was calculated, at 0 K. Heat that the spins carry is left out, and so is their scattering of phonons. That scattering would lower the lattice's part, above all where the spins are disordered. In our test at 300 K, MnF₂, MnO and MnTe, and NiO and Fe₂O₃ with a U, came out at 0.7 to 1.4 times their measured conductivities, but Cr₂O₃ at 3.4 times.", "The strongest bonds set the cubic forces' share, which says little of a loosely held atom.", "The carriers' medians are weighted by the heat that each mode carries, and that of the free path needn't be the product of the other two. These medians follow whichever modes still carry the heat, so more scattering can raise them.", "Branches are counted from the lowest at each wavevector.", "The phonons' mesh has 343 wavevectors, and a listed mode's share of the heat is that of all its equivalent wavevectors together. The modes nearest Γ also stand for the longer waves that the mesh misses, so their shares, and those of the lowest frequencies, depend on the mesh.", "Tunnelling between branches is in the conductivity, and is left out of the shares of the heat and of the medians.", "An element's sites are numbered in the order in which the structure lists them.", "The heat capacity and the diffusivity too are the vibrations' alone.", "Wavevectors q are in the reciprocal axes of the conventional cell.", "The remaining notes are on the crystal's structure and ground state.", "Without a U, the gap in r²SCAN+rVV10 of a compound with moments on an open d shell can be several times too narrow.", "r²SCAN+rVV10 can choose the wrong magnetic order, or give one to a crystal that really has none."], "values": {"conductivity_W_per_m_K": 1.0, "conductivity_by_axis_W_per_m_K": {"a": 0.98, "b": 0.98, "c": 1.1}, "isotopically_pure_conductivity_W_per_m_K": 1.0, "conductivity_in_100_nm_grains_W_per_m_K": 0.82, "conductivity_by_axis_within_one_100_nm_grain_W_per_m_K": {"a": 0.79, "b": 0.79, "c": 0.88}, "frequency_below_which_heat_is_carried_in_100_nm_grains_cm-1": {"50%": 37, "90%": 97}, "percent_of_heat_by_the_lowest_three_branches_in_100_nm_grains": 61, "lattice_thermal_diffusivity_mm2_per_s": 0.79, "isochoric_heat_capacity_MJ_per_m3_K": 1.28, "heat_carriers": {"median_free_path_nm": 18, "median_speed_km_per_s": 1.7, "median_lifetime_ps": 10, "percent_of_heat_capacity_that_carries_half_the_heat": 0.83}, "frequency_below_which_heat_is_carried_cm-1": {"50%": 29, "90%": 86}, "percent_of_heat_by_frequency_cm-1": {"0 to 20": 24, "20 to 40": 42, "40 to 60": 15, "60 to 80": 8, "80 to 100": 5, "100 to 120": 3, "over 120": 4}, "percent_of_heat_by_branch": {"1": 23, "2": 21, "3": 24, "4": 3, "5": 3, "6": 3, "7 to 66": 22}, "modes_that_carry_the_most_heat": [{"branch": 3, "at": "q = (1/7, 0, 0)", "equivalent_wavevectors": 6, "frequency_cm-1": 20, "speed_km_per_s": 3.7, "lifetime_ps": 23, "percent_of_heat": 6.6}, {"branch": 3, "at": "q = (1/7, 0, 1/7)", "equivalent_wavevectors": 12, "frequency_cm-1": 29, "speed_km_per_s": 3.3, "lifetime_ps": 14, "percent_of_heat": 6.0}, {"branch": 1, "at": "q = (1/7, 0, 1/7)", "equivalent_wavevectors": 12, "frequency_cm-1": 15, "speed_km_per_s": 1.8, "lifetime_ps": 40, "percent_of_heat": 5.1}, {"branch": 2, "at": "q = (1/7, 0, 0)", "equivalent_wavevectors": 6, "frequency_cm-1": 11, "speed_km_per_s": 2.0, "lifetime_ps": 54, "percent_of_heat": 4.6}, {"branch": 1, "at": "q = (1/7, 0, 0)", "equivalent_wavevectors": 6, "frequency_cm-1": 11, "speed_km_per_s": 2.0, "lifetime_ps": 44, "percent_of_heat": 3.6}, {"branch": 2, "at": "q = (1/7, 0, 1/7)", "equivalent_wavevectors": 12, "frequency_cm-1": 16, "speed_km_per_s": 1.9, "lifetime_ps": 21, "percent_of_heat": 3.2}, {"branch": 3, "at": "q = (0, 0, 1/7)", "equivalent_wavevectors": 2, "frequency_cm-1": 20, "speed_km_per_s": 3.1, "lifetime_ps": 28, "percent_of_heat": 2.5}, {"branch": 3, "at": "q = (1/7, 1/7, 1/7)", "equivalent_wavevectors": 12, "frequency_cm-1": 39, "speed_km_per_s": 2.8, "lifetime_ps": 8.0, "percent_of_heat": 2.0}], "heat_capacity_weighted_anharmonic_linewidth_percent_of_frequency": 2.5, "cubic_forces_at_classical_thermal_displacements_percent_of_harmonic": 28, "four_phonon_percent_of_heat_carrying_phonons_scattering": 8, "tunnelling_percent_of_conductivity": 18}, "structure": {"cell": {"a": 10.106, "c": 7.803}, "sites": [["K", "6c", 0.147, 0.853, 0], ["K", "6c", 0.4736, 0.5264, 0.3174], ["Co", "2b", "1/3", "2/3", 0.7021], ["Se", "2b", "1/3", "2/3", 0.0201], ["Se", "6c", 0.198, 0.802, 0.6028]], "relaxed_in": "r²SCAN+rVV10", "starting_structure": "a calculated one from the Materials Project"}, "ground_state": {"method": "r²SCAN+rVV10", "program": "dft", "energy_above_hull_meV_per_atom": 0, "magnetic_order": "antiferromagnetic"}, "notes_on_the_results": {"notes": ["The conductivity would be 8% higher without four-phonon scattering, and unchanged in the relaxation-time approximation.", "Our own correction for the longest sound waves, which phono3py's mesh samples poorly, gives 12% of the conductivity.", "The grains' walls are taken to scatter every phonon. The conductivity in grains includes 0.18 W/(m K) of tunnelling, which was calculated again with the walls' scattering added to the modes' widths. The values by axis within one grain include tunnelling.", "Tunnelling isn't calculated again for the mean values without four-phonon scattering and with one isotope of each element, but is held at 0.18 W/(m K).", "By the fitted force constants, the lowest optical mode at Γ is 54 cm⁻¹, moving the atoms mostly perpendicular to c, with 52% of its kinetic energy on Se (40% on Se1 and 12% on Se2) and 44% on K (32% on K1 and 12% on K2); and the lowest mode of the waves that double the cell, at M, is 30 cm⁻¹, moving the atoms mostly perpendicular to c, with 54% of its kinetic energy on Se (37% on Se2 and 17% on Se1), 35% on K (18% on K1 and 16% on K2) and 11% on Co. Under 40 cm⁻¹ the fit can be off by tens of cm⁻¹, and can hide a weak instability. A mode can be low because its atoms are heavy, so these shares needn't show which atom is held most loosely.", "A separate calculation of its harmonic spectrum, by frozen waves, found no imaginary mode at its own wavevectors."]}, "run_times": {"this_property": ["Drawing of randomly displaced supercells: 2 s on 4 vCPUs (AMD EPYC).", "r²SCAN+rVV10 single point, 68 runs (spin-polarised): from 35 s (66 atoms, 4 k-points) to 4.6 min (110 atoms, 12 k-points) on 16 vCPUs, summing to 92 min.", "PBEsol+U single point, 4 runs (22 atoms, spin-polarised): from 18 s (12 k-points, light settings) to 41 s (3×3×3 k-mesh) on 4 vCPUs (AMD EPYC), summing to 1.9 min.", "PBEsol+U single point (22 atoms, 80 k-points, spin-polarised): 25 s on 16 vCPUs (AMD EPYC).", "PBEsol+U search for the lowest filling of the orbitals, 2 runs (22 atoms, 2×2×2 k-mesh, spin-polarised, light settings): 28 to 67 s each on 4 vCPUs (AMD EPYC).", "PBEsol+U relaxation (22 atoms, 3×3×3 k-mesh, spin-polarised, 4 steps): 23 s on 16 vCPUs (AMD EPYC).", "PBEsol+U single point with band energies, 2 runs (22 atoms, 80 k-points, spin-polarised): 35 s (bands at 16 k-points) and 41 s (bands at 28 k-points) on 16 vCPUs (AMD EPYC).", "PBEsol+U DFPT permittivity and Born charges with their ground state (22 atoms, 36 k-points, further k-points of its own for the field's response, spin-polarised): 2.6 min on 16 vCPUs (AMD EPYC).", "phono3py and FourPhonon, phonon Boltzmann transport with three-phonon scattering and randomly sampled four-phonon processes, after a fit of force constants to given forces (22 atoms, 343 three-phonon q-points): 3.1 min on 16 vCPUs (AMD EPYC).", "Together these used 27 vCPU-hours."]}}